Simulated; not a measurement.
{"formula": "GaTiTaO6", "space_group": "P4_2nm", "property": "relaxed structure and formation energy", "method": {"name": "r²SCAN", "program": "dft", "known_error": "On oxides and halides in our tests, it missed measured formation enthalpies by 0.07 eV per atom and volumes by 1% on average. Its competing phases and elements may have used any of our builds. Put on one zero, their energies agreed within 0.13 meV per atom in nine of ten, but about one magnetic run in fifty ended in another state."}, "notes": ["The values with spin–orbit coupling rest on a further run, with no atom moved. All the others leave it out.", "The hull is built from a list of measured and predicted phases of these elements, in the same method. Most of those were relaxed by a learned potential and then loosely by DFT, which in a few left the potential's cell as it was.", "In our tests the cohesive energies of 22 transition metals missed by 0.4 eV per atom on average, and a compound carries its elements' errors in proportion.", "A label such as O1 counts that element's sites, in the structure's order.", "Our list of phases has no other structure of this formula, so none was compared.", "The relaxed crystal is itself among the listed phases, one from the Materials Project.", "The gap in r²SCAN is typically 20 to 30% too narrow, by our tests."], "caution": "Some of these results are doubtful; see the notes after them.", "structure": {"cell": {"a": 4.624, "c": 8.992}, "sites": [["Ga", "2a", 0, 0, 0], ["Ti", "2a", 0, 0, 0.332], ["Ta", "2a", 0, 0, 0.666], ["O", "4c", 0.1953, 0.1953, 0.1673], ["O", "4c", 0.1955, 0.1955, 0.4982], ["O", "4c", 0.199, 0.199, 0.8321]], "relaxed_in": "r²SCAN", "before_relaxation": {"source": "a calculated one from the Materials Project", "space_group": "P4_2nm", "cell": {"a": 4.678, "c": 9.081}, "sites": [["Ga", "2a", 0, 0, 0], ["Ti", "2a", 0, 0, 0.332], ["Ta", "2a", 0, 0, 0.6661], ["O", "4c", 0.1954, 0.1954, 0.1678], ["O", "4c", 0.1948, 0.1948, 0.4984], ["O", "4c", 0.1993, 0.1993, 0.8317]]}}, "values": {"formation_energy_eV_per_atom": -2.876, "energy_above_hull_meV_per_atom": 24, "cohesive_energy_eV_per_atom": 6.49, "band_gap_eV": 2.32, "gap_is_direct": true, "least_direct_gap_eV": 2.32, "density_g_per_cm3": 6.81, "volume_Å3_per_atom": 10.68, "magnetic_order": "none", "formation_energy_with_spin_orbit_eV_per_atom": -2.875, "band_gap_with_spin_orbit_eV": 2.32, "least_direct_gap_with_spin_orbit_eV": 2.32, "dimensions_of_bonding": 3, "is_polar": true, "nearest_neighbours_Å": {"Ti–O": 1.96, "Ga–O": 1.97, "Ta–O": 1.98}, "neighbours": {"Ga": "6 O (2 at 1.97 and 4 at 1.99 Å) [GaO₆ octahedron, angles 81 to 99°]", "Ti": "6 O (2 at 1.96 and 4 at 1.97 Å) [TiO₆ octahedron, angles 81 to 99°]", "Ta": "6 O (4 at 1.98 and 2 at 1.99 Å) [TaO₆ octahedron, angles 81 to 99°]", "O1": "1 Ti at 1.96 Å, 1 Ga at 1.97 Å and 1 Ta at 1.99 Å", "O2": "1 Ti at 1.97 Å, 1 Ta at 1.98 Å and 1 Ga at 1.99 Å", "O3": "1 Ti at 1.97 Å, 1 Ta at 1.98 Å and 1 Ga at 1.99 Å"}, "shortest_distances_of_other_pairs_Å": {"Ga–Ti": 2.99, "Ga–Ta": 3.0, "Ti–Ta": 3.0}, "lowest_mixture_of_other_formulas": [{"formula": "GaTaO4", "space_group": "P2/c", "share_of_atoms": 0.667, "formation_energy_eV_per_atom": -2.687, "structure_is_by_analogy": true}, {"formula": "TiO2", "space_group": "I4_1/amd", "share_of_atoms": 0.333, "formation_energy_eV_per_atom": -3.326, "structure_is_from": "the Materials Project"}], "energy_above_that_mixture_meV_per_atom": 24}, "notes_on_the_results": {"notes": ["A learned potential took the relaxation's first steps, and DFT finished it. Its relaxation looked for no distortion of lower symmetry, except any that an order of spins or orbitals brings. A separate calculation of its harmonic phonons, in the same method, gave an imaginary mode. That may mean that the crystal would distort at 0 K. These values are for the structure as given.", "Through its 6 O, Ga shares edges with 1 Ti and 1 Ta, and corners with 4 Ti and 4 Ta. Through its 6 O, Ti shares edges with 1 Ga and 1 Ta, and corners with 4 Ga and 4 Ta. Through its 6 O, Ta shares edges with 1 Ga and 1 Ti, and corners with 4 Ga and 4 Ti.", "The formation energy is relative to α-Ga, ω-Ti (lower in r²SCAN than its usual form), bcc Ta and O₂ molecules.", "The TiO₂ in the mixture lies 14 meV per atom below its usual form, which is in space group P4_2/mnm (COD 9001681).", "No moments survive from a start with parallel spins.", "The band gap is direct, at Γ."]}, "run_times": {"relaxation_and_ground_state": ["r²SCAN single point, 3 runs (18 atoms): from 9 s (36 k-points) to 24 s (75 k-points, spin-polarised) on 4 vCPUs, summing to 44 s.", "r²SCAN relaxation (18 atoms, 75 k-points, 6 steps): 17 s on 4 vCPUs (Intel Xeon 6975P-C).", "r²SCAN single point with band energies, 2 runs (18 atoms, 75 k-points): 13 s (bands at 3 k-points) and 24 s (bands at 58 k-points) on 4 vCPUs (AMD EPYC).", "r²SCAN+SOC single point with band energies (18 atoms, 36 k-points, bands at 10 k-points): 17 s on 16 vCPUs (AMD EPYC).", "Together these used 11 vCPU-minutes."]}}